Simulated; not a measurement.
{"material": "ScRh₃ on InAs(001)", "family": "metallic compounds on III–V and II–VI semiconductors", "design": {"semiconductor": "InAs", "face": "(001)", "contact": "ScRh3"}, "name": "ScRh₃ on InAs(001)", "semiconductor": "InAs", "semiconductor_face": "(001)", "contact": "ScRh3", "contact_structure": "relaxed from COD 2310176", "contact_space_group": "Pm-3m", "spin": "none, so any magnetic order is left out", "terminating_element": null, "segregated_element": null, "method": "Periodic cells of alternating semiconductor and contact, each with two interfaces and its own orientation of the contact, which takes the strain. The learned potential PET-MAD chose each cell's endings and arrangement. Our DFT code then relaxed all but the semiconductor's middle in r²SCAN (PAW, 480 eV). A barrier joins r²SCAN's Fermi level to the bulk's HSE06 band edges through the electrostatic potential in that middle, with spin–orbit coupling in the valence edge. It and the interface energy are means of the cell's two interfaces. The interface energy is against the bulk semiconductor and the strained contact, whose strain energy is the learned potential's, at the chemical potentials given, which are in the middle of any range that is left free, and against the pure element for any added atoms. That with no reservoir has each cell at the potentials that favour it least, of those that the two crystals allow. A relaxation has settled once its forces are under 0.12 eV/Å and the next step promises under 0.03 eV, or once they are under 0.35 eV/Å and two steps have gained under 0.03 eV.", "check_against_measurements": {"summary": "This method failed its comparison with measurements on such contacts. Against 47 published barriers of cleanly laid contacts on III–V crystals, nearly all pure metals and two on an antimony-covered face, it was 0.30 eV off (root mean square), and 0.19 eV too low on average. The difference between two contacts on one crystal was 0.22 eV off, which is worse than the 0.17 eV of predicting none, though the difference between two semiconductors under one metal did beat that. These compounds, the ordered alloys and interface energies are unchecked. So these values are this method's, and aren't known to be a real contact's.", "properties": {}}, "notes": ["with one cell, the barrier is that of the arrangement found, and another search could give a different one", "arsenic's chemical potential is against its layers as r²SCAN relaxed them, which lie much further apart than in grey arsenic", "every interface is clean and at 0 K; the search lets the outer 3 to 4 Å of each crystal mix, which for a reactive metal can take up most or all of the contact, as that may be only 11 Å thick", "the search is short and can miss the lowest arrangement, and the barriers have no image lowering or band bending", "the k-mesh is shifted to leave out the zone's centre, so states at a band's very edge aren't sampled; a negative barrier means that the Fermi level lies in the band, and its size is rough", "VASP supplied the band edges' small steps from the k-mesh to the true extrema, and the spin–orbit shift"], "caution": "Some of these results are doubtful; see the notes after them.", "electron_barrier_eV": -0.26, "hole_barrier_eV": 0.51, "hse06_band_gap_eV": 0.25, "interface_energy_J_per_m2": 0.01, "interface_energy_with_no_reservoir_J_per_m2": 0.68, "values_are": "means over the cells", "cells_without_a_result": 0, "barrier_standard_error_eV": 0.14, "barrier_standard_error_is": "from the 0.14 eV by which such a contact's cells usually scatter", "chemical_potentials_against_the_elements_eV": {"In": -0.39, "As": -0.39, "Sc": -1.31, "Rh": -0.44}, "cells": [{"contact_face": "(100)", "contact_strains_percent": [-0.9, -0.9], "area_angstrom2": 74.6, "formula": "As33In28Rh53Sc21", "electron_barrier_eV": -0.26, "hole_barrier_eV": 0.51, "interface_energy_J_per_m2": 0.01, "rough_electron_barriers_at_the_semiconductors_upper_and_lower_faces_from_the_field_in_its_middle_eV": [-0.15, -0.37], "k_mesh": [4, 4, 1], "largest_force_eV_per_angstrom": 0.071, "relaxation_settled": true, "thickest_mixed_layer_angstrom": 0.6, "contact_atoms": 74, "contact_atoms_over_3.6_angstrom_from_the_semiconductors": 45, "structure_from_the_learned_potential": {"lattice_angstrom": [[8.638, 0.0, 0.0], [0.0, 8.638, 0.0], [-1.601, 3.733, 37.687]], "species": ["Sc", "Rh", "Sc", "Rh", "Sc", "Rh", "Rh", "Sc", "Rh", "Sc", "As", "Rh", "As", "Rh", "As", "Rh", "As", "Sc", "Rh", "Rh", "As", "In", "In", "In", "In", "As", "As", "As", "As", "In", "In", "In", "In", "As", "As", "As", "As", "In", "In", "In", "In", "As", "As", "As", "As", "In", "In", "In", "In", "As", "As", "As", "As", "In", "In", "In", "In", "As", "As", "As", "As", "In", "In", "In", "In", "As", "As", "As", "As", "In", "In", "In", "In", "As", "As", "As", "Rh", "Rh", "Sc", "Sc", "Sc", "Sc", "Sc", "Rh", "As", "Rh", "Rh", "Rh", "Rh", "Rh", "Rh", "Rh", "Rh", "Rh", "Rh", "Sc", "Sc", "Sc", "Sc", "Sc", "Rh", "Rh", "Rh", "Rh", "Rh", "Rh", "Rh", "Rh", "Rh", "Rh", "Rh", "Rh", "Rh", "Rh", "Rh", "Sc", "Sc", "Sc", "Sc", "Sc", "Rh", "Rh", "Rh", "Rh", "Rh", "Rh", "Rh", "Rh", "Rh", "Rh", "Rh", "Rh", "Rh", "Rh", "Rh"], "cartesian_positions_angstrom": [[4.996, 8.688, -13.118], [0.668, 4.327, -13.05], [6.672, 5.216, -13.088], [4.106, 6.108, -13.111], [8.256, 1.72, -13.062], [7.562, 7.784, -13.038], [5.766, 2.648, -13.021], [3.23, 3.571, -12.992], [2.4, 1.004, -12.939], [1.559, 6.948, -12.919], [1.195, 2.623, -11.088], [4.892, 4.424, -10.964], [7.9, 6.705, -10.914], [0.706, 0.06, -10.885], [4.715, 6.855, -10.92], [7.838, 4.195, -10.8], [6.211, 2.422, -10.648], [3.459, 1.181, -10.545], [2.112, 4.785, -10.462], [6.383, 8.619, -10.423], [2.39, 7.234, -9.916], [3.921, 4.246, -8.515], [8.317, 0.173, -8.422], [0.332, 4.515, -8.406], [4.964, 8.409, -8.168], [4.338, 6.277, -6.824], [4.274, 2.076, -6.965], [-0.006, 6.63, -6.87], [0.01, 2.31, -6.905], [6.478, 2.16, -5.344], [6.478, 6.478, -5.344], [2.16, 2.16, -5.344], [2.16, 6.478, -5.344], [6.478, 4.319, -3.818], [6.478, 0.0, -3.818], [2.16, 4.319, -3.818], [2.16, 0.0, -3.818], [0.0, 0.0, -2.29], [0.0, 4.319, -2.29], [4.319, 0.0, -2.29], [4.319, 4.319, -2.29], [0.0, 2.16, -0.764], [0.0, 6.478, -0.764], [4.319, 2.16, -0.764], [4.319, 6.478, -0.764], [2.16, 6.478, 0.764], [2.16, 2.16, 0.764], [6.478, 6.478, 0.764], [6.478, 2.16, 0.764], [2.16, 0.0, 2.29], [2.16, 4.319, 2.29], [6.478, 0.0, 2.29], [6.478, 4.319, 2.29], [4.319, 4.319, 3.818], [4.319, 0.0, 3.818], [0.0, 4.319, 3.818], [0.0, 0.0, 3.818], [4.319, 6.478, 5.344], [4.319, 2.16, 5.344], [0.0, 6.478, 5.344], [0.0, 2.16, 5.344], [6.472, 2.17, 6.85], [6.522, 6.449, 6.864], [2.162, 2.164, 6.856], [2.117, 6.529, 6.887], [6.473, 8.63, 8.356], [2.11, 4.326, 8.373], [6.733, 4.291, 8.415], [1.904, 0.058, 8.452], [4.418, 4.511, 9.576], [4.199, 8.546, 9.655], [8.388, 0.456, 10.174], [0.175, 3.741, 10.178], [4.596, 2.254, 11.087], [8.487, 6.415, 11.1], [4.214, 6.465, 11.485], [0.614, 4.729, 12.767], [7.753, 8.045, 12.796], [3.241, 4.005, 12.798], [6.528, 5.532, 12.802], [1.843, 7.172, 12.811], [5.205, 0.153, 12.828], [8.463, 2.083, 12.842], [5.88, 2.908, 12.953], [2.502, 1.188, 13.321], [1.578, 2.985, 14.726], [8.524, 6.372, 14.778], [7.637, 3.82, 14.773], [6.808, 1.172, 14.781], [4.237, 2.081, 14.783], [0.726, 0.286, 14.779], [2.458, 5.533, 14.827], [3.422, 8.042, 14.822], [5.009, 4.679, 14.832], [5.965, 7.221, 14.844], [6.816, 5.512, 16.813], [3.326, 3.764, 16.798], [8.524, 2.066, 16.74], [5.078, 0.361, 16.802], [1.598, 7.251, 16.802], [0.747, 4.657, 16.76], [5.944, 2.944, 16.761], [2.478, 1.191, 16.709], [7.654, 8.102, 16.775], [4.208, 6.366, 16.756], [8.526, 6.379, 18.759], [5.073, 4.644, 18.754], [1.613, 2.905, 18.724], [6.805, 1.21, 18.732], [3.334, 8.118, 18.742], [7.679, 3.784, 18.74], [4.206, 2.064, 18.754], [0.74, 0.341, 18.732], [5.929, 7.248, 18.748], [2.474, 5.51, 18.744], [6.802, 5.514, 20.717], [3.322, 3.791, 20.716], [8.524, 2.064, 20.722], [5.08, 0.344, 20.712], [1.601, 7.248, 20.712], [0.74, 4.652, 20.733], [5.936, 2.922, 20.73], [2.469, 1.203, 20.725], [7.653, 8.105, 20.725], [4.201, 6.39, 20.701], [8.519, 6.371, 22.708], [5.056, 4.662, 22.655], [1.59, 2.945, 22.729], [6.834, 1.196, 22.722], [3.337, 8.098, 22.652], [7.663, 3.775, 22.721], [4.216, 2.062, 22.675], [0.743, 0.336, 22.693], [5.927, 7.24, 22.683], [2.46, 5.528, 22.697]]}, "structure_relaxed_in_r2scan": {"lattice_angstrom": [[8.638, 0.0, 0.0], [0.0, 8.638, 0.0], [-1.597, 3.721, 37.666]], "species": ["Sc", "Rh", "Sc", "Rh", "Sc", "Rh", "Rh", "Sc", "Rh", "Sc", "As", "Rh", "As", "Rh", "As", "Rh", "As", "Sc", "Rh", "Rh", "As", "In", "In", "In", "In", "As", "As", "As", "As", "In", "In", "In", "In", "As", "As", "As", "As", "In", "In", "In", "In", "As", "As", "As", "As", "In", "In", "In", "In", "As", "As", "As", "As", "In", "In", "In", "In", "As", "As", "As", "As", "In", "In", "In", "In", "As", "As", "As", "As", "In", "In", "In", "In", "As", "As", "As", "Rh", "Rh", "Sc", "Sc", "Sc", "Sc", "Sc", "Rh", "As", "Rh", "Rh", "Rh", "Rh", "Rh", "Rh", "Rh", "Rh", "Rh", "Rh", "Sc", "Sc", "Sc", "Sc", "Sc", "Rh", "Rh", "Rh", "Rh", "Rh", "Rh", "Rh", "Rh", "Rh", "Rh", "Rh", "Rh", "Rh", "Rh", "Rh", "Sc", "Sc", "Sc", "Sc", "Sc", "Rh", "Rh", "Rh", "Rh", "Rh", "Rh", "Rh", "Rh", "Rh", "Rh", "Rh", "Rh", "Rh", "Rh", "Rh"], "cartesian_positions_angstrom": [[5.0, 8.697, -13.119], [0.672, 4.322, -13.052], [6.673, 5.256, -13.097], [4.083, 6.098, -13.082], [8.252, 1.746, -13.058], [7.567, 7.819, -13.024], [5.766, 2.695, -13.03], [3.216, 3.558, -12.974], [2.369, 0.994, -12.926], [1.525, 6.924, -12.932], [1.204, 2.593, -11.068], [4.909, 4.432, -10.963], [7.881, 6.699, -10.91], [0.679, 0.048, -10.894], [4.745, 6.876, -10.927], [7.811, 4.193, -10.84], [6.192, 2.415, -10.678], [3.471, 1.159, -10.551], [2.104, 4.766, -10.478], [6.402, 8.637, -10.436], [2.37, 7.185, -10.008], [3.908, 4.244, -8.535], [8.299, 0.183, -8.425], [0.306, 4.52, -8.441], [5.019, 8.408, -8.167], [4.335, 6.28, -6.829], [4.272, 2.078, -6.96], [-0.003, 6.633, -6.869], [0.007, 2.319, -6.892], [6.478, 2.16, -5.344], [6.478, 6.478, -5.344], [2.16, 2.16, -5.344], [2.16, 6.478, -5.344], [6.478, 4.319, -3.818], [6.478, 0.0, -3.818], [2.16, 4.319, -3.818], [2.16, 0.0, -3.818], [0.0, 0.0, -2.29], [0.0, 4.319, -2.29], [4.319, 0.0, -2.29], [4.319, 4.319, -2.29], [0.0, 2.16, -0.764], [0.0, 6.478, -0.764], [4.319, 2.16, -0.764], [4.319, 6.478, -0.764], [2.16, 6.478, 0.764], [2.16, 2.16, 0.764], [6.478, 6.478, 0.764], [6.478, 2.16, 0.764], [2.16, 0.0, 2.29], [2.16, 4.319, 2.29], [6.478, 0.0, 2.29], [6.478, 4.319, 2.29], [4.319, 4.319, 3.818], [4.319, 0.0, 3.818], [0.0, 4.319, 3.818], [0.0, 0.0, 3.818], [4.319, 6.478, 5.344], [4.319, 2.16, 5.344], [0.0, 6.478, 5.344], [0.0, 2.16, 5.344], [6.47, 2.175, 6.865], [6.521, 6.449, 6.873], [2.163, 2.148, 6.872], [2.115, 6.526, 6.9], [6.491, 8.631, 8.359], [2.077, 4.32, 8.372], [6.734, 4.3, 8.418], [1.903, 0.042, 8.471], [4.396, 4.507, 9.57], [4.217, 8.554, 9.671], [8.38, 0.434, 10.228], [0.17, 3.738, 10.228], [4.656, 2.264, 11.061], [8.49, 6.396, 11.138], [4.214, 6.46, 11.477], [0.617, 4.702, 12.795], [7.77, 8.049, 12.81], [3.265, 4.015, 12.837], [6.515, 5.55, 12.848], [1.856, 7.16, 12.853], [5.204, 0.158, 12.855], [8.452, 2.077, 12.864], [5.864, 2.915, 12.962], [2.503, 1.175, 13.326], [1.573, 2.968, 14.741], [8.52, 6.364, 14.774], [7.629, 3.804, 14.787], [6.805, 1.176, 14.794], [4.225, 2.077, 14.791], [0.717, 0.296, 14.798], [2.47, 5.529, 14.826], [3.409, 8.047, 14.857], [5.002, 4.685, 14.852], [5.934, 7.22, 14.848], [6.818, 5.509, 16.789], [3.331, 3.756, 16.799], [8.526, 2.063, 16.748], [5.067, 0.364, 16.803], [1.588, 7.24, 16.796], [0.743, 4.648, 16.784], [5.951, 2.931, 16.792], [2.472, 1.191, 16.741], [7.65, 8.105, 16.793], [4.2, 6.371, 16.808], [8.52, 6.374, 18.759], [5.071, 4.644, 18.756], [1.613, 2.915, 18.739], [6.795, 1.208, 18.743], [3.327, 8.121, 18.753], [7.674, 3.784, 18.74], [4.204, 2.065, 18.771], [0.731, 0.34, 18.743], [5.932, 7.24, 18.74], [2.474, 5.508, 18.752], [6.801, 5.508, 20.72], [3.32, 3.794, 20.739], [8.518, 2.062, 20.721], [5.067, 0.342, 20.725], [1.603, 7.239, 20.717], [0.736, 4.651, 20.725], [5.937, 2.929, 20.723], [2.455, 1.204, 20.7], [7.647, 8.098, 20.712], [4.2, 6.392, 20.678], [8.522, 6.371, 22.687], [5.051, 4.671, 22.658], [1.58, 2.94, 22.734], [6.841, 1.185, 22.706], [3.318, 8.092, 22.653], [7.658, 3.772, 22.706], [4.21, 2.065, 22.671], [0.757, 0.335, 22.673], [5.918, 7.246, 22.669], [2.452, 5.52, 22.714]]}}], "notes_on_the_results": {"notes": ["in cell 1 the two interfaces together are rich in the semiconductor's anions, as the search could choose among a face's endings and add atoms; a real contact with fewer to draw on could have another barrier", "at electron barriers under 0.11 eV the Fermi level is inside r²SCAN's own conduction band, whose electrons may hold the barrier up", "the search could add or remove atoms at the chemical potentials given, as if from a reservoir, and the interface energy includes what that gained; had the two crystals been their only source, with pure elements left over, the same cells would give 0.68 J/m², or less if those elements reacted in turn"]}, "run_times": ["structure search with the learned potential PET-MAD (135 atoms): 985 s on 16 vCPUs (AMD EPYC).", "r²SCAN relaxation in our DFT code (135 atoms): 139 s on 16 vCPUs (AMD EPYC).", "r²SCAN single point in our DFT code (135 atoms): 282 s on 60 vCPUs (AMD EPYC)."]}